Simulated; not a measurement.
{"formula": "CaMgIn", "space_group": "P6_3/mmc", "property": "optical response and colour of a metal", "method": {"name": "r²SCAN", "program": "dft", "known_error": "In our tests on 21 metals, its reflectance near 633 nm missed the measured one by 4 percentage points in the median, but by 19 to 28 in copper, TiN and AuAl₂, and in an earlier test by 38 in VN."}, "notes": ["The spectrum is that of independent particles, without local fields or spin–orbit coupling. The free electrons' damping isn't calculated, but taken as 0.1 eV. The transitions between bands are smeared by 0.1 eV, and their lifetimes, which would smooth peaks and dips, are left out.", "A reflectance is a flat surface's at normal incidence, and the colour is that of its mirror reflection in daylight. They and ε are means over polarisations. The film is free-standing and has that mean ε, and the sunlight is AM1.5G. The sphere is far smaller than the wavelength, and a value for a range is a mean over photon energy. The dip is the lowest clear local minimum from 390 to 750 nm, and its place is only rough.", "The lowest plasmon is taken as the first energy at which ε₁ rises through zero with an ε₂ under 2, or under 5 if that zero is sharp. The strongest peak of energy loss can lie far higher. Over 8 eV ε₁ often grazes zero, so the plasmon can be many eV wide, and another zero could have counted. Its energy hasn't been tested against measurement."], "values": {"unscreened_plasma_energy_of_free_electrons_eV": 4.84, "least_unscreened_plasma_energy_over_polarisations_eV": 3.69, "polarisation_of_plasmon_and_onset": "along c", "lowest_plasmon_eV": 11.13, "interband_onset_eV": null, "reflectance_percent": {"450 nm": 45, "550 nm": 60, "633 nm": 65, "650 nm": 65}, "permittivity_at_633_nm": {"ε1": -9.5, "ε2": 16}, "dip_in_reflectance": {"wavelength_nm": 460, "reflectance_percent": 45}, "interband_ε2": {"0.5 eV": 27, "0.75 eV": 17, "1 eV": 22, "1.25 eV": 28, "1.5 eV": 22, "2 eV": 15, "3 eV": 13, "5 eV": 3.8}, "plasmonic_quality_−ε1/ε2_at_633_nm": 0.57, "colour_CIELAB": {"L*": 82, "a*": 1, "b*": 13, "C*": 13}, "sunlight_absorbed_by_an_opaque_piece_percent": 38, "daylight_through_a_10_nm_film_percent": 34, "width_of_hyperbolic_range_eV": 0.0, "absorption_of_a_small_sphere_in_water_um2_per_um3": {"400 to 700 nm": 23, "700 to 1350 nm": 5.3}, "mean_interband_ε2_from_800_to_2500_nm": 23}, "structure": {"cell": {"a": 5.057, "c": 7.274}, "sites": [["Ca", "2a", 0, 0, 0], ["Mg", "2c", "1/3", "2/3", 0.25], ["In", "2d", "1/3", "2/3", 0.75]], "relaxed_in": "r²SCAN", "starting_structure": "a calculated one from the Alexandria database"}, "ground_state": {"method": "r²SCAN", "program": "dft", "energy_above_hull_meV_per_atom": 17, "magnetic_order": "none"}, "notes_on_the_results": {"notes": ["The free electrons' plasma energy is 4.84 eV (3.7 across c and 6.6 along c). The plasmon is given for light polarised along c, where the crystal conducts best. With the transitions between bands, the lowest plasmon lies at 11.13 eV, where that polarisation's ε₁ rises through zero and ε₂, with the free electrons' part, is 0.17.", "Up to 8 eV, the mean ε₂ of the transitions between bands has local peaks of 27 at 0.5 eV, 29 at 1.2 eV and 13 at 3.0 eV. For light polarised along c, the ε₂ of the transitions between bands is already over 1 at 0.3 eV, the lowest energy that is looked at, so no onset is given. A clear window, in which it stays under 1 just above the plasmon, is looked for only where the plasmon lies under 5 eV.", "At 633 nm, depending on the polarisation, it reflects 63% across c and 70% along c, a contrast of 7 points.", "The absorption of a small sphere of it in water has no strong, clear peak between 0.5 and 5 eV, but rises to 124 μm² per μm³ by 5 eV. The sphere's plasmon needs ε₁ near −3.5 and a small ε₂.", "From 0.81 eV to 1.27 eV, ε₁ is negative for one polarisation and positive for another, and that is the widest of several such stretches. But to count as hyperbolic it has to be larger in size than ε₂ in both, and no such range is 0.05 eV wide. Within that stretch it comes nearest at 1.02 eV, where ε is 14 + 29i across c and −28 + 17i along c.", "The remaining notes are on the crystal's structure and ground state.", "The crystal lies 17 meV per atom above another structure of this formula, one from OQMD in space group P-62m."]}, "run_times": {"this_property": ["r²SCAN single point with independent-particle optics (6 atoms, 486 k-points, 90 bands, k·p interpolation between the k-points): 78 s on 4 vCPUs (Intel Xeon)."]}}